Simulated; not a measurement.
{"formula": "Bi12GeO20", "space_group": "I23", "property": "the electronic and static permittivities, Born charges and optical vibrations at Γ", "method": {"name": "a repeat of the dielectric response, starting from the crystal as relaxed in r²SCAN", "program": "VASP 6.6.1", "run_in": "r²SCAN", "the_first_calculation_was_run_in": "r²SCAN", "as_run": ["VASP calculated the response to a field from finite fields, and the vibrations at Γ from displacements in r²SCAN, for the crystal as our DFT code relaxed it."], "by_quantity": ["birefringence: r²SCAN, of the electrons alone, at long wavelengths; in size", "refractive index: r²SCAN, of the electrons alone, at long wavelengths"], "the_first_calculation_in_general": "Perturbation theory gives the electronic permittivity and Born charges, without dispersion corrections. Where it can't take the ground state's functional, the crystal is relaxed in another. Harmonic vibrations give the ions' part. Against measurements, r²SCAN's electronic permittivity was typically 5% off (HSE06's 2%), at worst 31% high or 66% low, and the top frequency 3%. Across 120 crystals, r²SCAN's static permittivity was typically 4% off below 20, and 21% above. Our DFT code gives the electrons' response and force constants. A repeat uses VASP. Our own scripts take slopes where VASP gives only forces or Berry phases, impose symmetry and sum rules, find the modes, and apply Gonze and Lee's formulas.", "caveats": ["VASP's response to a field is on a fixed k-mesh, and unlike our DFT code's has no test of its own error."]}, "notes": ["VASP calculated the response to a field from finite fields, and the vibrations at Γ from displacements in r²SCAN, for the crystal as our DFT code relaxed it.", "VASP's response to a field is on a fixed k-mesh, and unlike our DFT code's has no test of its own error."], "values": {"electronic_permittivity": 5.67, "static_permittivity": 36.8, "refractive_index": 2.38, "birefringence": 0, "lowest_optical_vibration_at_Γ_in_cm⁻¹": 45, "highest_vibration_at_Γ_without_the_longitudinal_shift_in_cm⁻¹": 717, "highest_vibration_at_Γ_with_the_longitudinal_shift_in_cm⁻¹": 717}, "structure": {"cell": {"a": 10.191}, "sites": [["Bi", "24f", 0.0165, 0.1762, 0.6813], ["Ge", "2a", 0, 0, 0], ["O", "8c", 0.1003, 0.1003, 0.1003], ["O", "8c", 0.3049, 0.3049, 0.3049], ["O", "24f", 0.0127, 0.3663, 0.2515]], "relaxed_in": "r²SCAN", "starting_structure": "a measured one from the Crystallography Open Database"}, "notes_on_the_results": {"notes": ["Electronic permittivity ε∞, with the ions held: 5.67. Well below the gap and above the vibrations, the mean gives a refractive index of 2.380.", "Born charges in e, as means over directions: Bi +4.27 (principal values +3.35, +4.40 and +5.05), Ge +3.27, O1 −2.65, O2 −2.83 (principal values −3.62, −3.62 and −1.26), O3 −2.72 (principal values −4.03, −2.55 and −1.57).", "Static permittivity, with the ions free and the cell held: 36.8. Of the 31.1 that the ions add to the mean, 6.40 comes from the vibration at 102 cm⁻¹ (kinetic energy 58% Bi, 29% O and 13% Ge), 4.28 from that at 98 cm⁻¹ (86% Bi and 12% O) and 4.26 from that at 45 cm⁻¹ (94% Bi). The polar vibrations' mean frequency, weighted by what each adds and taken over inverse squares, is 80 cm⁻¹.", "Optical vibrations at Γ, without the longitudinal shift, run from 45 to 717 cm⁻¹, and number 96. The lowest one's kinetic energy is 94% Bi, and the highest one's 100% O. With the field that a long polar wave brings, the polar vibrations reach 699 cm⁻¹ at most, so the highest frequency is still the 717 of one that isn't polar."]}, "run_times": {"this_calculation": ["VASP, r²SCAN finite-field permittivity and Born charges with their ground state (33 atoms, 3×3×3 k-mesh): 2.5 h on 16 vCPUs (Intel Xeon).", "VASP, r²SCAN forces in one displaced cell for Γ phonons, 17 runs (33 atoms, 3×3×3 k-mesh): 9.0 to 15 min each on 16 vCPUs, summing to 3.3 h.", "Together these used 93 vCPU-hours."]}}